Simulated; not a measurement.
{"material": "amorphous Ge₄₉Se₄₀Te₁₁", "nominal_atomic_percent": {"Ge": 49.0, "Se": 40.0, "Te": 11.0}, "how_its_cells_were_made": "A learned potential (a NEP) cooled 6 melts of about 100 atoms (starting temperature 1200 K) at 0.7 K/ps, under 0.3 GPa, and another, PET-MAD, annealed them. VASP, in r²SCAN+rVV10 without spin, then relaxed each glass's atoms and volume at 0 K. The melts were cooled under a load, which was chosen to bring six trial glasses near their measured densities. So fast a quench leaves more disorder than a real glass has, and the composition may really crystallise or unmix.", "cell": "Number 6 of 6. One cell's values scatter about the glass's.", "atoms_in_the_cell": {"Ge": 49, "Se": 40, "Te": 11}, "structure": {"method": "A learned potential's quench, last relaxed in r²SCAN+rVV10 by our DFT code.", "cubic_cell_side_angstrom": 14.012, "positions_angstrom": {"Ge": [[3.2, 0.76, 13.32], [6.92, 4.54, 3.86], [4.48, 0.09, 4.95], [7.5, 9.84, 8.57], [3.18, 2.81, 2.42], [10.36, 6.79, 10.57], [6.45, 7.48, 1.6], [13.11, 4.38, 12.8], [1.61, 6.36, 10.95], [3.47, 11.1, 12.73], [11.76, 2.87, 6.27], [2.6, 8.47, 8.04], [11.98, 8.28, 13.9], [4.01, 6.69, 9.27], [3.31, 8.79, 13.7], [4.82, 5.27, 12.8], [10.9, 7.23, 8.05], [9.26, 0.23, 4.45], [4.45, 5.86, 5.92], [12.75, 0.32, 11.71], [7.64, 5.37, 8.09], [0.29, 12.55, 0.36], [8.01, 0.21, 12.45], [5.78, 4.93, 1.08], [13.09, 11.4, 3.15], [0.79, 5.19, 3.88], [8.51, 2.3, 5.81], [1.22, 0.03, 11.86], [10.71, 9.0, 4.65], [0.33, 11.45, 7.42], [13.07, 8.4, 4.98], [7.86, 2.76, 12.54], [0.32, 0.95, 8.37], [5.19, 11.35, 3.02], [11.36, 4.89, 4.67], [5.94, 11.18, 12.0], [1.15, 4.66, 0.26], [13.24, 7.1, 7.11], [6.78, 11.68, 6.83], [9.78, 7.03, 3.27], [3.58, 12.21, 9.24], [8.85, 9.69, 11.94], [9.37, 6.08, 13.1], [10.16, 0.15, 8.0], [1.17, 5.77, 6.3], [5.71, 13.51, 1.64], [11.65, 2.41, 12.54], [8.01, 13.71, 9.95], [10.88, 13.62, 1.35]], "Se": [[0.39, 10.46, 4.97], [11.57, 5.71, 0.19], [13.96, 7.27, 3.04], [1.13, 13.68, 6.58], [12.52, 13.73, 9.37], [13.65, 3.13, 7.7], [11.34, 8.9, 11.48], [0.31, 8.45, 8.79], [4.96, 7.66, 12.33], [13.37, 5.4, 10.67], [0.09, 10.29, 1.32], [8.04, 7.83, 10.47], [11.57, 0.49, 5.8], [10.76, 11.07, 3.42], [2.87, 4.84, 7.77], [8.06, 4.21, 0.52], [1.96, 1.4, 10.0], [6.56, 0.34, 3.82], [2.58, 7.71, 5.69], [3.2, 12.39, 4.0], [10.84, 1.99, 0.7], [9.82, 3.31, 11.26], [2.96, 5.19, 2.77], [9.48, 6.07, 6.51], [8.93, 11.44, 9.97], [2.98, 12.55, 0.56], [9.37, 3.6, 3.8], [6.28, 10.32, 4.89], [1.52, 1.94, 0.88], [7.31, 7.06, 3.94], [5.88, 7.16, 7.48], [5.22, 2.52, 1.27], [6.58, 3.73, 6.33], [13.58, 13.63, 2.57], [5.78, 13.65, 11.44], [5.17, 10.3, 9.8], [9.76, 2.75, 7.84], [2.66, 4.33, 12.23], [8.95, 12.6, 6.24], [2.83, 10.78, 7.3]], "Te": [[11.49, 12.44, 12.95], [9.24, 8.38, 0.9], [13.2, 3.37, 3.1], [5.29, 13.85, 7.41], [3.07, 2.24, 4.92], [4.09, 8.84, 2.28], [8.07, 12.73, 0.58], [6.1, 3.93, 10.95], [0.99, 7.61, 13.3], [1.29, 11.41, 11.2], [10.57, 9.72, 7.2]]}}, "density": {"method": "The volume that VASP's r²SCAN+rVV10 gave after the learned potential's quench.", "known_error": "It was about 4% under the measured density in 32 chalcogenide glasses and films.", "g_per_cm3": 4.9}, "thermal_conductivity": {"method": "Calculated by the harmonic theory of Allen and Feldman, in r²SCAN+rVV10 without spin, by our plane-wave PAW DFT code. That relaxed the cell's atoms again at its volume, to 0.003 eV/Å, and found its force constants by perturbation theory, at 300 eV and Γ. They were interpolated to 4×4×4 wavevectors, with the long-ranged forces of the Born charges. A mode's diffusivity sums its couplings to the others by the heat flux, and we gave that sum's delta function a Gaussian's standard deviation of 0.39 meV, which is four spacings of the lower half of the modes. The modes have Bose–Einstein statistics, and the structure is frozen at every temperature. Anharmonicity, the long free paths of sound waves, any electrons' heat and a film's interfaces are left out.", "known_error": "It usually reads low, and it failed its check on changes. For about 35 chalcogenide glasses and films at room temperature, it gave a median of about 0.75 of the measured value, and 0.6 to 1.15 for eight in ten. Most bulk selenides read about 0.7, as did Ge₂Sb₂Te₅, the best-measured film, while one laboratory's films and two Te-rich glasses mostly read high. It followed the changes among bulk Ge–Ga–Se glasses, but among like tellurides it did worse than assuming none. Other temperatures are unchecked, and many such glasses soften or crystallise below 600 K.", "at_300_k_w_per_m_k": 0.195, "along_x_y_and_z_at_300_k_w_per_m_k": [0.215, 0.186, 0.182], "by_temperature_w_per_m_k": {"100 K": 0.173, "150 K": 0.185, "200 K": 0.191, "250 K": 0.193, "300 K": 0.195, "400 K": 0.196, "500 K": 0.197, "600 K": 0.197}}, "dielectric_response": {"method": "Perturbation theory in r²SCAN+rVV10 by our DFT code, on one shifted k-point, with the ions' part from the harmonic modes at Γ. One soft mode can dominate that part in a cell.", "known_error": "These weren't checked against measurements, and defect levels in a quenched cell's gap can inflate them. In 99 chalcogenide cells the electronic constant was a median 6% above that of a method in VASP, and the static one 9%. In this cell, the program warned that the k-points may be too few for this response.", "electronic_dielectric_constant": 13.3, "static_dielectric_constant": 23.8, "mean_born_charges_e": {"Ge": 2.13, "Se": -2.1, "Te": -1.84}}, "run_times": ["r²SCAN+rVV10 relaxation, perturbation theory with a field and Allen–Feldman sums in our DFT code (100 atoms): 920 s on 16 vCPUs (AMD EPYC)."]}